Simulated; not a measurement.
{"formula": "CsKPbCl4", "space_group": "I4mm", "property": "spin–orbit splittings at the band edges", "method": {"name": "r²SCAN with spin–orbit coupling", "program": "dft", "known_error": "In our tests on 11 semiconductors with no atom heavier than tellurium, r²SCAN's split-off energies were typically 5% under the measured ones (in Carrier and Wei, arXiv:cond-mat/0403409), while its gaps are usually too narrow, and its spin splittings have had only one test against measurement (Sakano et al., arXiv:1205.3005)."}, "notes": ["The bands, and so the gap, were made self-consistent with spin–orbit coupling, with no atom moved.", "Coordinates of k are in the reciprocal axes of the conventional cell.", "The remaining notes are on the crystal's structure and ground state.", "Without spin–orbit coupling, the gap in r²SCAN+rVV10 of a halide of Tl or Pb is typically about 10% too narrow.", "With spin–orbit coupling a gap in r²SCAN+rVV10 is usually too narrow, so it needn't be nearer the real one than the gap without."], "structure": {"cell": {"a": 5.559, "c": 16.591}, "sites": [["Cs", "2a", 0, 0, 0], ["K", "2a", 0, 0, 0.276], ["Pb", "2a", 0, 0, 0.6369], ["Cl", "2a", 0, 0, 0.4603], ["Cl", "2a", 0, 0, 0.8035], ["Cl", "4b", 0, 0.5, 0.1507]], "relaxed_in": "r²SCAN+rVV10", "starting_structure": "a calculated one from the Alexandria database"}, "values": {"r²SCAN_gap_without_the_coupling_eV": 3.08, "r²SCAN_gap_with_the_coupling_eV": 2.16, "valence_top_at": "near k = (0.5, 0.49, 0)", "conduction_bottom_at": "near k = (0.48, 0.48, 0)", "valence_spin_splitting_meV": 8, "valence_spin_splitting_coefficient_α_eV_Å": 0.35, "conduction_spin_splitting_meV": 72, "conduction_spin_splitting_coefficient_α_eV_Å": 1.1}, "ground_state": {"method": "r²SCAN+rVV10", "program": "dft", "energy_above_hull_meV_per_atom": 83, "magnetic_order": "none"}, "notes_on_the_results": {"notes": ["Without the coupling, the conduction edge at the zone-boundary point k = (0.5, 0.5, 0) has three levels within 1.18 eV. With it, the second pair of levels there lies 1.39 eV higher than the first, and the third 2.20 eV higher. The closest fit to one threefold level has a split-off energy of 1.59 eV. That doesn't count as a value, since levels so far apart may be unrelated, and fit by chance.", "Without the coupling, the valence edge isn't a threefold level that lies clear of the other bands, so it gets no split-off energy.", "Spins at the valence edge: the band's two branches lie 8.1 meV apart. The edge lies 0.012 Å⁻¹ from the zone-boundary point k = (0.5, 0.5, 0), where time reversal makes them meet, and 2.0 meV higher than the band there. Near that point they part by 2αk, with a linear coefficient α of 0.35 eV Å across [0 0 1] and next to nothing along it. The spins circle round the point at right angles to k, in Rashba's pattern. Their component along any one axis makes up at most 51% of their squared length, with each direction of k weighted by its splitting squared. Rashba's pattern makes up 100% of the spins' squared length, with the same weights.", "Spins at the conduction edge: the band's two branches lie 72 meV apart. The edge lies 0.033 Å⁻¹ from the zone-boundary point k = (0.5, 0.5, 0), where time reversal makes them meet, and 17 meV lower than the band there. Near that point they part by 2αk, with a linear coefficient α of 1.08 eV Å along [1 1 0], 1.02 along [1 −1 0], and next to nothing at right angles to both. The spins mix Rashba's pattern with Dresselhaus's. Their component along any one axis makes up at most 86% of their squared length, with each direction of k weighted by its splitting squared. The points that are equivalent to it, or nearly, have other axes, and over them all the share is 50%. Rashba's pattern makes up 85% of the spins' squared length, with the same weights."]}, "run_times": {"this_property": ["r²SCAN single point, 2 runs (7 atoms): 10 s (32 k-points) and 13 s (147 k-points) on 4 vCPUs (Intel Xeon).", "r²SCAN single point with band energies, 4 runs (7 atoms, 32 k-points): from 10 s (bands at 6 k-points) to 22 s (bands at 51 k-points) on 4 vCPUs (Intel Xeon), summing to 56 s.", "r²SCAN+SOC single point with band energies (7 atoms, 32 k-points, with a search for the band edges over many further k-points): 23 s on 16 vCPUs (Intel Xeon).", "Together these used 11 vCPU-minutes."]}}